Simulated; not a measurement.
{"formula": "Co3InSnS2", "space_group": "R-3m", "property": "orbital make-up of the electronic states", "method": {"name": "r²SCAN, with Löwdin's projections of the states", "program": "our DFT code", "known_error": "In our tests on 61 crystals, our DFT code and VASP agreed within 0.05 eV on a centre and 1 point on a share nine times in ten, but another choice of orbitals often changes a share by 10 to 60% of itself, and typically moves a centre by 0.1 eV, or by 0.3 for an early metal's d and 0.7 for a metal's p."}, "notes": ["Our DFT code projects the states on free atoms' orbitals, made orthogonal by Löwdin's method, and our own script averages over energy, so counts and shares are approximate.", "A shell's centre is the mean energy of the middle 80% of its filled states, over all its element's atoms, and its marks are the means around their 10% and 90% points. Its count includes its share of the bonds, so a formally empty shell has one too.", "Energies are from the valence-band top, and states are counted down to −12 eV, or −17 for In 5s, In 5p, Sn 5s, Sn 5p and S 3p. A shell may have gaps between its marks, so its centre is a mean and needn't be a level. Weight in a distant band can pull a mark far out, and the centre too.", "The shares of the highest filled and the lowest empty state are means over any states that are degenerate with them. Those within 0.3 eV can differ, since a flatter band nearby can outweigh that state.", "The rest of the states lies in shells that aren't named, such as most elements' outer s, or in no orbital, as between the atoms. Most metals' empty p shells aren't projected on, so their neighbours' counts and shares take in part of that weight.", "These states are calculated without spin–orbit coupling, which would split In 5p and Sn 5p.", "The remaining notes are on the crystal's structure and ground state.", "r²SCAN puts the magnetic metals Cr, Fe and Co too low in energy beside many of their compounds, so this crystal's energy above the hull may be too high."], "caution": "The crystal's structure or ground state is in some doubt; see the notes after the results.", "values": {"filled_shells": {"Co 3d": {"electrons_per_atom": 7.9, "centre_eV": -1.77, "lower_mark_eV": -4.2, "upper_mark_eV": -0.6}, "In 5s": {"electrons_per_atom": 1.3, "centre_eV": -5.63, "lower_mark_eV": -8.0, "upper_mark_eV": -2.5}, "In 5p": {"electrons_per_atom": 1.9, "centre_eV": null, "lower_mark_eV": null, "upper_mark_eV": -1.2}, "Sn 5s": {"electrons_per_atom": 1.5, "centre_eV": -7.61, "lower_mark_eV": -9.1, "upper_mark_eV": -3.4}, "Sn 5p": {"electrons_per_atom": 2.5, "centre_eV": -3.74, "lower_mark_eV": -8.3, "upper_mark_eV": -1.3}, "S 3p": {"electrons_per_atom": 4.5, "centre_eV": -4.79, "lower_mark_eV": -7.4, "upper_mark_eV": -1.6}}, "shares_within_0.3_eV_of_the_valence_band_top_percent": {"Co 3d": 68, "S 3p": 10, "In 5p": 9, "Sn 5s": 4, "Sn 5p": 2, "In 5s": 1, "the rest": 4}, "shares_within_0.3_eV_of_the_conduction_band_bottom_percent": {"Co 3d": 82, "S 3p": 8, "Sn 5p": 3, "In 5p": 2, "Sn 5s": 2, "In 5s": 1, "the rest": 1}, "shares_of_the_highest_filled_state_percent": {"Co 3d": 62, "S 3p": 12, "Sn 5s": 11, "In 5p": 10, "the rest": 5}, "shares_of_the_lowest_empty_state_percent": {"Co 3d": 89, "S 3p": 7, "In 5p": 2, "Sn 5p": 1, "the rest": 1}}, "structure": {"cell": {"a": 5.252, "c": 13.528}, "sites": [["Co", "9d", 0.5, 0, 0.5], ["In", "3a", 0, 0, 0], ["Sn", "3b", 0, 0, 0.5], ["S", "6c", 0, 0, 0.279]], "relaxed_in": "r²SCAN", "starting_structure": "a calculated one from the Materials Project"}, "ground_state": {"method": "r²SCAN", "program": "our DFT code", "energy_above_hull_meV_per_atom": 34, "magnetic_order": "none"}, "notes_on_the_results": {"notes": ["Part of In 5p lies far down, among the s bands, which pull its lower mark down to −11.6 eV, and can pull its centre too, which comes out at −3.97 eV, so neither is given as a value.", "The remaining notes are on the crystal's structure and ground state.", "In r²SCAN, a gap as narrow as this crystal's is often half the real one, or less."]}, "run_times": {"this_property": ["Our DFT code, r²SCAN single point with density of states (7 atoms, 7×7×7 k-mesh, 13×13×13 k-mesh for the density of states): 10 s on 16 vCPUs (AMD EPYC)."]}}